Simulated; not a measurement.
{"formula": "Sr3CeTh2As6", "space_group": "C2/m", "property": "orbital make-up of the electronic states", "method": {"name": "r²SCAN+rVV10, with Löwdin's projections of the states", "program": "our DFT code", "known_error": "In our tests on 61 crystals, our DFT code and VASP agreed within 0.05 eV on a centre and 1 point on a share nine times in ten, but another choice of orbitals often changes a share by 10 to 60% of itself, and typically moves a centre by 0.1 eV, or by 0.3 for an early metal's d and 0.7 for a metal's p."}, "notes": ["Our DFT code projects the states on free atoms' orbitals, made orthogonal by Löwdin's method, and our own script averages over energy, so counts and shares are approximate.", "A shell's centre is the mean energy of the middle 80% of its filled states, over all its element's atoms, and its marks are the means around their 10% and 90% points. Its count includes its share of the bonds, so a formally empty shell has one too.", "Energies are from the valence-band top, and states are counted down to −12 eV, or −17 for Ce 5d, Th 6d, As 4s and As 4p. A shell may have gaps between its marks, so its centre is a mean and needn't be a level. Weight in a distant band can pull a mark far out, and the centre too.", "The shares of the highest filled and the lowest empty state are means over any states that are degenerate with them. Those within 0.3 eV can differ, since a flatter band nearby can outweigh that state.", "In reality the 5f states of Th are much changed by spin–orbit coupling and by correlation, which are left out, so their figures are only a rough guide.", "The rest of the states lies in shells that aren't named, such as most elements' outer s, or in no orbital, as between the atoms. Most metals' empty p shells aren't projected on, so their neighbours' counts and shares take in part of that weight.", "The empty d shell of Sr is projected on for the shares, and not for the counts.", "The d shells of Sr, Ce and Th are wide enough to take in part of the neighbours' states, so their weight in the filled states can be too high.", "The f shell of Th is empty in the free atom, so its count is mixed in from other states, and its weight in the filled states depends much on the projection.", "These states are calculated without spin–orbit coupling, which would split Ce 4f, Th 5f and Th 6d.", "The remaining notes are on the crystal's structure and ground state.", "r²SCAN leaves the 4f electron of trivalent Ce at the Fermi level, which can make an insulator a metal. A partly filled 4f shell has several states in r²SCAN, and a calculation can end in one that is up to 0.1 eV per atom above the lowest."], "caution": "The crystal's structure or ground state is in some doubt; see the notes after the results.", "structure": {"cell": {"a": 7.502, "b": 12.998, "c": 7.562, "beta": 109.31}, "sites": [["Sr", "2a", 0, 0, 0], ["Sr", "4g", 0, 0.3331, 0], ["Ce", "2d", 0, 0.5, 0.5], ["Th", "4h", 0, 0.1666, 0.5], ["As", "4i", 0.2455, 0, 0.7252], ["As", "8j", 0.24, 0.3351, 0.7255]], "relaxed_in": "r²SCAN+rVV10", "starting_structure": "a calculated one from the Alexandria database"}, "values": {"filled_shells": {"Ce 5d": {"electrons_per_atom": 2.2, "centre_eV": null, "lower_mark_eV": null, "upper_mark_eV": -0.8}, "Ce 4f": {"electrons_per_atom": 1.0, "centre_eV": -0.54, "lower_mark_eV": -1.4, "upper_mark_eV": -0.2}, "Th 6d": {"electrons_per_atom": 2.5, "centre_eV": null, "lower_mark_eV": null, "upper_mark_eV": -0.9}, "Th 5f": {"electrons_per_atom": 0.5, "centre_eV": -0.82, "lower_mark_eV": -3.9, "upper_mark_eV": -0.3}, "As 4s": {"electrons_per_atom": 1.6, "centre_eV": -9.34, "lower_mark_eV": -9.7, "upper_mark_eV": -8.7}, "As 4p": {"electrons_per_atom": 4.1, "centre_eV": -1.31, "lower_mark_eV": -2.5, "upper_mark_eV": -0.4}}, "shares_within_0.3_eV_of_the_valence_band_top_percent": {"As 4p": 63, "Ce 4f": 15, "Th 5f": 10, "Sr 4d": 7, "Th 6d": 2, "Ce 5d": 1, "the rest": 2}, "shares_within_0.3_eV_of_the_conduction_band_bottom_percent": {"Ce 4f": 90, "Th 6d": 3, "Sr 4d": 2, "As 4p": 2, "Th 5f": 1, "the rest": 1}, "shares_of_the_highest_filled_state_percent": {"As 4p": 57, "Ce 4f": 30, "Th 5f": 13, "the rest": 1}, "shares_of_the_lowest_empty_state_percent": {"Ce 4f": 88, "Sr 4d": 5, "Th 6d": 4, "Ce 5d": 1, "As 4p": 1, "the rest": 1}}, "ground_state": {"method": "r²SCAN+rVV10", "program": "our DFT code", "energy_above_hull_meV_per_atom": 1, "magnetic_order": "none"}, "notes_on_the_results": {"notes": ["Part of Ce 5d lies far down, among the s bands, which pull its lower mark down to −8.7 eV, and can pull its centre too, which comes out at −2.22 eV, so neither is given as a value.", "Part of Th 6d lies far down, among the s bands, which pull its lower mark down to −9.0 eV, and can pull its centre too, which comes out at −2.38 eV, so neither is given as a value.", "The remaining notes are on the crystal's structure and ground state.", "At its size, the gap in r²SCAN+rVV10 is typically 20 to 40% too narrow, by our tests, and can be under half the real one.", "Its Ce comes out tetravalent, with no moment, which is doubtful in a compound without N, O, F or Cl: in our tests Ce was trivalent in all 30 such compounds that had a gap and a measured structure, though most of their formulas ask for that. So the real crystal, if it exists, may have moments on Ce, and then a narrower gap or none, whatever the method's usual error."]}, "run_times": {"this_property": ["Our DFT code, r²SCAN+rVV10 single point with density of states, 2 runs (12 atoms, 100 k-points, 648-point k-mesh for the density of states): 74 s to 1.8 min each on 16 vCPUs (Intel Xeon).", "Of these, the runs added for the analysis of the shells (methods run: r²SCAN+rVV10) used 29 vCPU-minutes.", "Of these, the runs added for the analysis of the band edges (methods run: r²SCAN+rVV10) used 20 vCPU-minutes.", "A calculation may also rest on runs that weren't added for it."]}}